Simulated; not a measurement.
{"formula": "Cu2CdSiTe2Se2", "space_group": "Fmm2", "property": "point defect", "of": {"defect": "P on Si's site"}, "method": {"name": "HSE06 supercell at one k-point, with the atoms held where r²SCAN+rVV10 left them after a search in PBEsol, and corrected for its size", "program": "VASP 6.6.1, with our DFT code for the band gap and the permittivities, and pydefect 0.10.1 for the correction"}, "notes": ["Charges from +1 to −1 were calculated, in a supercell of 48 atoms whose images lie 11.0 Å apart. There, at one mean-value k-point, away from Γ, VASP relaxed eleven defect structures with PBEsol, and then, with r²SCAN+rVV10, the best at each charge that the defect held. A relaxation stops, often at its first step in the second functional, once it is predicted to gain under 4 meV more in the first or 8 meV in the second, and that gain is counted. One that runs out of steps may have up to 50 meV left. The size correction (after Kumagai and Oba) uses a static permittivity of 11.5 to 12.5 by axis.", "Only the nearest neighbours are listed, so longer bonds may be left out.", "The remaining notes are on the crystal's structure and ground state.", "r²SCAN+rVV10 puts Cu's and Ag's filled d levels too high, so such a compound's gap is typically 0.6 to 1.1 eV too narrow, and can close."], "caution": "Some of these results are doubtful; see the notes after them.", "structure": {"cell": {"a": 8.347, "b": 8.419, "c": 11.27}, "sites": [["Cu", "8b", 0.25, 0.25, 0], ["Cd", "4a", 0, 0, 0.2271], ["Si", "4a", 0, 0, 0.7296], ["Te", "8c", 0, 0.2308, 0.8715], ["Se", "8d", 0.2215, 0, 0.6047]], "relaxed_in": "r²SCAN+rVV10", "starting_structure": "a calculated one from the Open Quantum Materials Database"}, "values": {"host_band_gap_eV": 1.18, "stable_charges": [1, 0, -1], "transition_levels": [{"charges": "+1/0", "above_valence_band_eV": 0.78, "below_conduction_band_eV": 0.4}, {"charges": "0/-1", "above_valence_band_eV": 1.0, "below_conduction_band_eV": 0.18}]}, "ground_state": {"method": "r²SCAN+rVV10", "program": "our DFT code", "energy_above_hull_meV_per_atom": 32, "magnetic_order": "none"}, "notes_on_the_results": {"notes": ["VASP then ran HSE06 on three of the defect's structures and on the perfect cell, with the atoms held. Those are the states that were stable in r²SCAN or might become so, and the hybrid hasn't tested any other charge. The valence-band top is the perfect cell's highest level, moved by r²SCAN's step from its k-point to the true top, and the gap of 1.2 eV is HSE06's by our DFT code. These values leave out spin–orbit coupling, which narrows the ground state's gap by 0.09 eV.", "As the Fermi level rises through the gap, the defect's charge goes from +1 to 0, then −1. (+1/0) lies 0.78 eV above the valence-band top and 0.40 eV below the conduction-band bottom. (0/−1) lies 1.00 eV above the valence-band top and 0.18 eV below the conduction-band bottom.", "Counting from the valence-band top, the study from r²SCAN+rVV10's energies, in the same gap, has (+1/0) at 0.74 eV; (0/−1) at 0.98 eV.", "At a charge of +1, it has 2 Se at 2.35 Å and 2 Te at 2.51 Å, where Si had 2 Se at 2.32 Å and 2 Te at 2.52 Å. At a charge of 0, with one unpaired electron and 63% of the atoms' spin on two Se, one P and one Te, it has 2 Se at 2.42 to 2.51 Å and 2 Te at 2.55 Å, where Si had 2 Se at 2.32 Å and 2 Te at 2.52 Å. At a charge of −1, it has 2 Se at 2.52 to 2.64 Å and 2 Te at 2.58 Å, where Si had 2 Se at 2.32 Å and 2 Te at 2.52 Å.", "The charge 0 is stable by only 0.11 eV, which is within this method's error, so it may not be stable at all."], "on_the_method": {"known_error": "Twenty donors' levels were 0.13 eV from measured ones on average, but the eight deeper than 0.1 eV were 0.3 off and the worst 1.2."}}, "run_times": {"this_property": ["Our DFT code, r²SCAN single point, 2 runs (8 atoms): 12 s (4×4×4 k-mesh) and 23 s (200 k-points) on 4 vCPUs (AMD EPYC).", "Our DFT code, r²SCAN single point with band energies, 4 runs (8 atoms): from 16 s (5×5×5 k-mesh, bands at 4 k-points) to 46 s (128 k-points, bands at 110 k-points) on 4 vCPUs (AMD EPYC), summing to 99 s.", "Our DFT code, HSE06 single point with band energies (8 atoms, 75 k-points, bands at 1 k-point): 63 s on 16 vCPUs (AMD EPYC).", "Our DFT code, r²SCAN DFPT Γ-point phonons, permittivity and Born charges with their ground state (8 atoms, 200 k-points, further k-points of its own for the field's response): 97 s on 16 vCPUs (AMD EPYC).", "pydefect, finite-size charge corrections, 12 runs: 2 to 3 s each on 4 vCPUs (AMD EPYC), summing to 25 s.", "Its runs, timed or not, include those on the perfect crystal, and the semilocal search for the defect's structures."]}}